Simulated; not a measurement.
{"series": "The residual resistivity of silicides with Sn on sites of Si, about 12 for each 100 of all the crystal's sites", "what_changes": "the host", "about": "These values are gathered from the members' own records, and the series may have further members that aren't given here. A pair of members is compared in the methods that have both. The methods disagree on it if two put it in opposite orders, each by more than any stated margin, and it's otherwise too close to tell if one is within that margin. Signs are counted likewise. A percentage is null where the mean size is within the margin. Agreement between methods doesn't show that they're right.", "quantities": [{"quantity": "the residual resistivity, in µΩ·cm", "methods_and_checks": ["The Kubo–Greenwood formula on plane-wave DFT in VASP, with our own extrapolation from an added scattering rate η to none, in three random supercells of about 200 sites, with their atoms at rest after relaxations by a learned potential and then PBEsol. The cells' scatter leaves a value unsure by several per cent or more, in all the methods alike, so close members' order is unsure. We didn't calculate whether a crystal would hold so much disorder. We compared about 680 of our results with about 3 defects for each 100 sites, in PBEsol, with the dilute limit by another method and program, which they needn't match exactly. In hosts with ample carriers, about 530 defects with no spin gave a median of 0.99 times that limit, with four fifths between 0.78 and 1.22 times, and all between 0.3 and 2.5. Another 70 weak scatterers, whose limit is under 5 µΩ·cm, gave 0.8 to 2.3 times, and 34 that were run with spin 0.2 to 1.9. In semimetals and other hosts with few carriers, 46 gave 0.1 to 3.3 times. That leaves out the cases that we call unresolved and ten whose guests lay in another place, and no larger amount was compared. The functionals share these errors, so their spread is no bound on them. This method narrowly passed its lab check on crystals. r²SCAN (or PBEsol, for three with moments) was off by a factor of 1.32 on average, where our limit for passing is 1.35, against the measured residual resistivities of 21 crystals with 2 to 26% of vacancies or solutes. It gave 0.6 to 1.3 times the measured value, but 3.5 times for one nitride whose perfect crystal is unstable. It put in the right order all ten pairs that differ only in amount, and whose measured values differ by over 20%. None had interstitials or exchanged atoms, and none was of NiAl, TiN, Ru, Mo, Rh or Ir."], "members": [{"member": "CoSi2 (fluorite), with 12.1 for each 100 of all its sites, which is 18% of its Si sites", "note": "In r²SCAN, PBEsol and LDA the cells differ so much that the value is over 15% unsure.", "r²SCAN": 26.2, "PBEsol": 24.9, "LDA": 24.6}, {"member": "NiSi (MnP type), with 12.0 for each 100 of all its sites, which is 24% of its Si sites", "r²SCAN": 28.4, "PBEsol": 28.4, "LDA": 28.1}, {"member": "TiSi2 (C54), with 11.9 for each 100 of all its sites, which is 18% of its Si sites", "note": "In r²SCAN, PBEsol and LDA the cells differ so much that the value is over 15% unsure. In PBEsol and LDA a higher range of η moves the value by over 20%.", "r²SCAN": 20.1, "PBEsol": 20.1, "LDA": 20.1}], "agreement": {"margin": 2.0, "all methods": {"on_each_member's_sign": {"agree": 3, "disagree": 0}, "on_each_pair's_order": {"agree": 3, "disagree": 0}}, "PBEsol against r²SCAN": {"on_each_member's_sign": {"agree": 3, "disagree": 0}, "on_each_pair's_order": {"agree": 3, "disagree": 0}, "mean_difference": -0.433, "mean_absolute_difference_as_percent_of_the_mean_size": 1.7, "mean_absolute_difference_in_changes_between_members_as_percent_of_their_mean_size": 15.7}, "LDA against r²SCAN": {"on_each_member's_sign": {"agree": 3, "disagree": 0}, "on_each_pair's_order": {"agree": 3, "disagree": 0}, "mean_difference": -0.633, "mean_absolute_difference_as_percent_of_the_mean_size": 2.5, "mean_absolute_difference_in_changes_between_members_as_percent_of_their_mean_size": 19.3}}}]}